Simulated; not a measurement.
{"what": "One Ar atom of 50 eV hits bare W(110), at 30° from the normal, as an ion from a plasma would", "aimed_at": "point 2 of an evenly scattered sequence, travelling at 36° from the x axis", "series": "Other records change one of the energy, the projectile, the angle, the aim and the surface.", "method": "Born–Oppenheimer dynamics on r²SCAN forces from plane-wave PAW DFT in VASP, at a cutoff of 400 eV, with the PAW files W_sv_GW and Ar_GW, the Γ point, Gaussian smearing of 0.2 eV and no dipole correction. Our script moved the atoms by velocity Verlet, with a varying time step. The slab was relaxed in r²SCAN, to forces of 0.03 eV/Å, and starts at rest, with no thermal or zero-point motion. The Ar arrives as a neutral atom with 50 eV far from the surface, and stands for an ion that has been neutralised on its way in. The atoms at the slab's back are on weak springs, with friction and a mass of at least 16 daltons, so that they take up the shock as a deep solid would. Atoms over 5.4 Å to the side of the first contact have a weaker friction, which takes up what would have spread sideways, unless the projectile has touched them or they're off their sites. Spin-polarised states are tried as atoms come loose, but only for H and for those with two or more unpaired electrons when free, and not always for fast ones, which can be taken out from 1 Å beyond a bond's length. If a trial's state is lower, and the atom or group that gains the moment is loose, that gets the difference back as motion, having been pulled back by too high a state. Otherwise the difference is lost. Whatever comes clear of the slab is taken out of the cell, and its energy is corrected for the rest of its way by calculating it and the slab apart. The run ends 60 fs after the last atom had 1 eV or was on its way out, or at a limit of time or steps. It goes on for up to 510 fs after the hardest collision while a halogen, or a projectile heavier than He, is driven in and most of the energy is potential, since it may then rebound. If a bond has changed, an atom other than H is over 2 Å from its place, or the slab has gained or lost an atom, it's then relaxed with its back held, which is a sudden quench.", "surface": "The slab was cut from the bulk crystal, with 5 atomic layers. The lowest 2 are held at the bulk's places. For this impact it was repeated sideways, to 2.17 times the area. The cell is W₁₃₀, over 184 Å², and 8.9 Å thick. Here only 26 atoms count as its back, and the rest are free.", "known_errors": "This is one trajectory, and no yield or mean. The first collision changes smoothly with the aim and the energy, but what leaves and what damage stays can change wholly with a shift of a few tenths of an Å, as a real surface's vibrations would bring. The surface is undamaged, where one under a plasma is soon disordered. The electrons stay in their ground state, so an ion's neutralisation energy and any heating of the electrons are left out. Along the part of its path that lies no more than 1 Å outside the slab, Lindhard and Scharff's formula puts the projectile's loss to them at 1.1 eV (2% of its energy), which is only a rough guide for so slow an atom. The usual cells' sizes and frictions were tested with the learned potential NEP89 and a ZBL repulsion, on 780 impacts of Ar at 25 to 75 eV on 13 surfaces, against cells of about 800 to 1,500 atoms, which for the amorphous ones were wider but no deeper. The projectile's fate was the same in 97%, and the energy that it kept differed by a mean 0.4% of the impact's. Where either cell lost an atom off its top, both lost as many in about 70%. The counts of broken bonds differed by 28% of their mean. In r²SCAN this method passed our check against measured scattering and trapping of noble gases on Pt and W, which doesn't test damage or sputtering. For Xe of 4 to 14 eV on Pt(111), the 89 of 96 trajectories that left at the measured angles lost a mean 47% of their energy, against 53% measured at 800 K (Rettner, Barker and Bethune, Phys. Rev. Lett. 67, 2183 (1991), read off a later replot). Their mean error was 11% of the loss, and 34% of its larger changes, of which 94% had the right sign. That met the mark that we had set beforehand. Of He atoms of 8, 15 and 25 eV on W(100), in a narrower cell of 64 atoms with the c(2×2) reconstruction, 0 of 32, 4 of 32, 9 of 32 weren't reflected, which a thin slab and a short run overstate, against 1%, 6%, 20% measured (van Gorkum and Kornelsen, Radiat. Eff. 52, 25 (1980)). That met the mark that we had set beforehand.", "depths": "Depths count down from the host's top, which is the highest atom of its own elements in the slab at rest, outside any loose molecule, and are negative above that. Bonds are judged by distance.", "first_atoms_near_the_line_of_flight_in_r²SCAN": [{"atom": "W", "depth_Å": 0.0, "off_the_line_by_Å": 1.73, "bonded_to": "10 W", "its_shortest_bond_Å": 2.67, "Bader_charge_e": -0.06}, {"atom": "W", "depth_Å": 0.0, "off_the_line_by_Å": 0.96, "bonded_to": "10 W", "its_shortest_bond_Å": 2.67, "Bader_charge_e": -0.06}, {"atom": "W", "depth_Å": 2.15, "off_the_line_by_Å": 1.35, "bonded_to": "14 W", "its_shortest_bond_Å": 2.67, "Bader_charge_e": 0.05}, {"atom": "W", "depth_Å": 2.15, "off_the_line_by_Å": 1.32, "bonded_to": "14 W", "its_shortest_bond_Å": 2.67, "Bader_charge_e": 0.05}], "outcome_in_r²SCAN": "The Ar is reflected, and keeps 20.28 eV (40.6% of its energy). Nothing else leaves within 568 fs. No bond is left broken or new.", "the_trajectory_in_r²SCAN": {"fs": 568, "steps": 159, "the_projectile's_greatest_depth_Å": -0.61, "its_closest_approaches_Å": {"W": 1.44}, "what_came_clear": [{"what": "Ar", "through": "the top", "clear_after_fs": 90, "kinetic_energy_far_away_eV": 20.28, "degrees_from_the_normal": 33, "turned_by_degrees": 117, "cost_of_the_rest_of_its_way_when_taken_out_eV": 0.02}], "greatest_kinetic_energy_of_one_of_the_slab's_atoms_eV": {"W": {"in_the_trajectory": 14.54, "from_a_head-on_collision_of_two_free_atoms": 29.33}}, "where_the_energy_is_at_the_end_eV": {"the_motion_of_all_that_left": 20.28, "the_motion_of_all_that_stayed": 6.24, "potential_energy": 6.91, "taken_up_by_friction": 16.74, "lost_by_the_total's_error": -0.18}, "some_steps": {"columns": ["fs", "the projectile's depth, Å", "its kinetic energy, eV", "its nearest atom, Å", "the slab's kinetic energy, eV", "the potential energy, eV"], "rows": [[0.8, -4.24, 50.02, "W 4.28", 0.0, -0.03], [5.0, -3.68, 50.0, "W 3.77", 0.0, -0.02], [9.2, -3.12, 49.87, "W 3.31", 0.0, 0.1], [13.4, -2.55, 49.34, "W 2.93", 0.0, 0.62], [17.6, -1.99, 48.04, "W 2.54", 0.0, 1.91], [21.9, -1.44, 44.04, "W 2.02", 0.03, 5.83], [26.8, -0.9, 24.09, "W 1.52", 1.05, 24.83], [29.2, -0.73, 12.52, "W 1.44", 4.35, 33.3], [43.0, -0.92, 15.71, "W 1.99", 25.14, 9.13], [57.1, -1.9, 19.19, "W 2.28", 17.52, 13.34], [77.0, -3.53, 20.31, "W 3.64", 15.23, 14.48], [90.1, -4.62, 20.3, "W 4.78", 16.09, 13.56], [135.5, null, null, null, 8.59, 18.17], [555.5, null, null, null, 6.68, 6.74]]}}, "the_hardest_collision": {"about": "The step with the greatest force on the projectile, before anything had left. Its potential energy counts from the slab at rest and the projectile far away, and is a single point in each method on r²SCAN's structures. ", "fs": 29.2, "depth_Å": -0.73, "nearest_atom": "W", "distance_Å": 1.44, "r²SCAN_force_eV_per_Å": 85.5, "the_projectile's_kinetic_energy_eV": 12.52, "potential_energy_eV": {"r²SCAN": 33.3, "r²SCAN+rVV10": 33.08, "PBEsol": 32.01, "RPBE": 34.34}, "the_methods'_spread": "2.33 eV, which is 5% of the impact's energy"}, "starting_structure": {"about": "36 atoms at and beneath the first contact, relaxed in r²SCAN. All places are in Cartesian Å, with x and y from the aim, and z from the host's top. The line of flight crosses x = y = 0 at z = 2.00.", "cell": [[8.579, -10.784, 0.0], [13.821, 4.044, 0.0], [0.0, 0.0, 22.9]], "atoms": ["W -1.18 -1.29 0.00", "W -0.70 1.41 0.00", "W 1.68 0.06 0.00", "W 1.21 -2.63 0.00", "W -3.56 0.06 0.00", "W -1.65 -3.98 0.00", "W 2.16 2.76 0.00", "W -3.08 2.76 0.00", "W -4.03 -2.63 0.00", "W -0.22 4.11 0.00", "W 4.07 -1.29 0.00", "W 0.73 -5.33 0.00", "W 4.54 1.41 0.00", "W 3.59 -3.98 0.00", "W -5.94 1.41 0.00", "W 0.25 -0.61 -2.15", "W -2.13 0.74 -2.15", "W 0.73 2.08 -2.15", "W -2.61 -1.96 -2.15", "W -0.22 -3.31 -2.15", "W 2.64 -1.96 -2.15", "W 3.11 0.74 -2.15", "W -1.65 3.43 -2.15", "W -4.99 -0.61 -2.15", "W -4.51 2.08 -2.15", "W 2.16 -4.66 -2.15", "W -3.08 -4.66 -2.15", "W 1.21 4.78 -2.15", "W 3.59 3.43 -2.15", "W -1.18 -1.29 -4.40", "W -0.70 1.41 -4.40", "W 1.68 0.06 -4.40", "W 1.21 -2.63 -4.40", "W -3.56 0.06 -4.40", "W -1.65 -3.98 -4.40", "W 2.16 2.76 -4.40"]}, "run_times": ["r²SCAN relaxation in VASP, 2 runs (130 atoms): 6,508 to 8,967 s each on 32 vCPUs (AMD EPYC).", "single points of a free atom or molecule in VASP, in several spin states (r²SCAN) (1 atoms): 32 s on 16 vCPUs (AMD EPYC).", "a leg of a r²SCAN trajectory in VASP, 4 runs (131 atoms): 8,632 to 12,443 s each on 32 vCPUs (AMD EPYC).", "single points in VASP (r²SCAN, r²SCAN+rVV10, PBEsol, RPBE), 2 runs (130 to 131 atoms): 1,317 to 1,585 s each on 32 vCPUs (Intel Xeon).", "single points of a free atom or molecule in VASP, in several spin states (r²SCAN, r²SCAN+rVV10, PBEsol, RPBE) (1 atoms): 54 s on 16 vCPUs (AMD EPYC).", "r²SCAN single point in VASP, with Bader's charges by critic2 (130 atoms): 938 s on 32 vCPUs (AMD EPYC)."]}